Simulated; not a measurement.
{"formula": "Sc4Se5S", "space_group": "C2/m", "property": "a calculation that gave no result", "of": {"calculation": "the electrons' response", "settings": {"functional": "hse06"}}, "method": {"name": "the electrons' response in HSE06, for the crystal as relaxed in r²SCAN", "program": "dft"}, "caution": "The crystal's structure or ground state is in some doubt; see the notes after the results.", "structure": {"cell": {"a": 16.613, "b": 3.817, "c": 7.738, "beta": 104.06}, "sites": [["Sc", "4i", 0.1722, 0, 0.601], ["Sc", "4i", 0.4968, 0, 0.2436], ["Se", "2a", 0, 0, 0], ["Se", "4i", 0.3368, 0, 0.6539], ["Se", "4i", 0.3376, 0, 0.171], ["S", "2c", 0, 0, 0.5]], "relaxed_in": "r²SCAN", "starting_structure": "a calculated one from the Alexandria database"}, "ground_state": {"method": "r²SCAN", "program": "dft", "energy_above_hull_meV_per_atom": 91, "magnetic_order": "none"}, "notes_on_the_results": {"notes": ["The hybrid's run starts from a semilocal one with whole bands filled, and that did not reach self-consistency, as can happen where it has no gap.", "The remaining notes are on the crystal's structure and ground state.", "The ground state's bands, in r²SCAN, touch or overlap only slightly, and that functional can close a real gap."]}, "run_times": {"this_calculation": ["HSE06 single point (10 atoms, 36 k-points): 21 s on 16 vCPUs (AMD EPYC).", "HSE06 DFPT permittivity and Born charges with their ground state, with its SCF unconverged, 2 runs (10 atoms, 36 k-points): 19 to 25 s each on 32 vCPUs (AMD EPYC).", "Together these used 29 vCPU-minutes."]}}